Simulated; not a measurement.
{"formula": "ZnGeO3", "space_group": "R3c", "property": "quasiparticle band gap", "method": {"name": "G₀W₀ from r²SCAN with the DFT code's correction for the incomplete basis and the self-energy's off-diagonal terms, without phonons or spin–orbit coupling, but for the values that name the coupling", "program": "The DFT code, with the basis correction and the off-diagonal terms from", "known_error": "In our tests on 8 compounds of Zn, G₀W₀ from r²SCAN with the basis correction and the self-energy's diagonal alone missed 4 measured band gaps by 0.3 eV on average (by 11% in the median) and by 0.6 at worst, and was too wide in 3 and too narrow in 1. It lay from 0.13 eV below to 1.20 eV above the 4 measured optical gaps, which excitons can lower, and differed from them by 18% in the median. Spin–orbit coupling was included in those tests. This record also has the off-diagonal terms, which usually narrow the gaps of Zn's oxides. With them and with spin–orbit coupling, in 3 compounds of Zn, G₀W₀ from r²SCAN missed 3 measured band gaps by 0.2 eV on average (by 9% in the median) and by 0.3 at worst, and was too wide in 2 and too narrow in 1."}, "notes": ["For the gap with spin–orbit coupling, each band edge is moved as the coupling moves it in r²SCAN.", "Excitons absorb light below this gap: by some tens of meV in a covalent semiconductor, by up to several tenths of an eV in an oxide, and by 1 to 4 eV where molecular ions or separate groups, such as NO₂⁻ or VO₄³⁻, hold them.", "Coordinates of k are in the reciprocal axes of the conventional cell."], "caution": "Some of these results are doubtful; see the notes after them.", "values": {"band_gap_eV": 4.36, "gap_type": "direct, or nearly so", "valence_top_at": "Γ", "conduction_bottom_at": "Γ", "least_direct_gap_eV": 4.36, "numerical_error_eV": 0.25, "quasiparticle_weight_at_valence_top": 0.78, "quasiparticle_weight_at_conduction_bottom": 0.83, "gap_between_the_same_states_in_r²SCAN_eV": 2.46, "gap_between_the_same_states_with_bare_exchange_eV": 12.8, "band_gap_with_spin_orbit_eV": 4.35, "least_direct_gap_with_spin_orbit_eV": 4.35}, "structure": {"cell": {"a": 5.016, "c": 13.051}, "sites": [["Zn", "6a", 0, 0, 0], ["Ge", "6a", 0, 0, 0.2238], ["O", "18b", 0.0542, 0.345, 0.2967]], "relaxed_in": "r²SCAN", "starting_structure": "a calculated one from the Open Quantum Materials Database"}, "ground_state": {"method": "r²SCAN", "program": "dft", "energy_above_hull_meV_per_atom": 81, "band_gap_eV": 2.46, "magnetic_order": "none"}, "notes_on_the_results": {"notes": ["Other k-points, in another valley or along a flat band, lie so near an edge in energy that whether the gap is direct is too close to tell. Taken at face value, the valence band is 0.01 eV lower at a point near k = (0.13, 0.12, 0) than at Γ.", "On 64 k-points, with the screening and the empty bands cut off at 100 eV, G₀W₀'s gap is an unconverged 4.11 eV between the two states that form the edges with the basis correction, but before the bands mix. Extrapolating the mesh, from 27 and 64 points, changes that by 0.00 eV. The DFT code's own correction for the incomplete basis, taken from two further runs on that finer mesh, one without it and one with it and with the program's own choice of bands and screening cutoff, changes it by +0.33 eV. The self-energy's off-diagonal terms, which let the bands mix, are from one more run on that mesh, and change the gap by −0.08 eV. The numerical error is about ±0.25 eV, mostly from the basis. The basis's share of that error isn't measured for this crystal, but is taken as 40% of the correction, and at least 0.25 eV. That of the mixing isn't estimated, and is left out.", "Where r²SCAN mixes Zn's filled 3d levels into the valence top, the off-diagonal terms can undo part of that and raise the top, though no second code has checked by how much.", "The weights Z, the gaps between the same states and any remark on the bands' order are for the states before they mix.", "The compact d levels of Zn converge very slowly with the basis in GW, so where they form a band edge, the gap rests on the DFT code's correction for that basis, and may be off by a few tenths of an eV. Its accuracy isn't established for Zn, where the error may be larger.", "Spin–orbit coupling changes r²SCAN's gap by under 0.02 eV.", "The quasiparticle equation is linearised, but for the off-diagonal terms' effect, which is the difference between its roots with and without them. The weights Z are from the runs without the basis correction.", "The DFT code gives the quasiparticle levels and their correction for the basis, and our own scripts extrapolate them in k-points and interpolate them onto a denser mesh of k-points.", "The remaining notes are on the crystal's structure and ground state.", "Another structure of this formula, one from the Materials Project in space group R-3, lies 65 meV per atom below the crystal."]}, "run_times": {"this_property": ["G₀W₀@r²SCAN quasiparticle energies with their ground state, 2 runs (10 atoms, 259 bands, 100 eV screening cutoff): 13 s (3×3×3 k-mesh) and 28 s (4×4×4 k-mesh) on 4 vCPUs (AMD EPYC).", "r²SCAN single point with band energies (10 atoms, 98 k-points, bands at 5 k-points): 6 s on 4 vCPUs (AMD EPYC).", "G₀W₀@r²SCAN quasiparticle energies without the basis correction, with their ground state (10 atoms, 4×4×4 k-mesh, 259 bands, 100 eV screening cutoff): 1.7 min on 4 vCPUs (Intel Xeon).", "G₀W₀@r²SCAN quasiparticle energies with the basis correction, with their ground state (10 atoms, 4×4×4 k-mesh, 193 bands, 101 eV screening cutoff): 1.9 min on 4 vCPUs (Intel Xeon).", "G₀W₀@r²SCAN quasiparticle energies with the basis correction and off-diagonal terms, with their ground state (10 atoms, 4×4×4 k-mesh, 193 bands, 101 eV screening cutoff): 53 s on 4 vCPUs (Intel Xeon).", "r²SCAN+SOC single point with band energies (10 atoms, 98 k-points, with a search for the band edges over many further k-points): 14 s on 16 vCPUs (AMD EPYC).", "Together these used 25 vCPU-minutes."]}}